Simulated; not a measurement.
{"subject": "Diffusion of one Co adatom on Cu(100) under 1.5% of biaxial tension", "series": ["Adatoms on Cu(100) under 1.5% of biaxial tension, in which the adatom changes", "Co adatoms on Cu(100), under strain, in which the biaxial strain changes"], "substrate": "The cell has Cu₈₀ and one adatom, in 10.22 × 10.22 Å at 90°, and is 22.6 Å high. It was cut from the fcc crystal (a = 3.561 Å in r²SCAN+rVV10), with close-packed rows along x, and its lowest 32 atoms are held. The clean slab was relaxed in each semilocal method, also from one random shake, which found nothing lower by over 0.02 eV. No other reconstruction was tried, whatever the real face does.", "method": {"r²SCAN+rVV10": "Plane-wave PAW in the DFT code, with a cutoff of 510 eV (the middle of a smooth one), 3 × 3 k-points centred on Γ, Gaussian smearing of 0.15 eV extrapolated to zero, and a dipole correction. Spin is collinear, with a free moment. Each site and saddle is converged to 0.03 eV/Å on DFT's own forces, and each saddle's DFT curvature along its path is negative or nearly zero, unless a doubt says otherwise. Forces had an SCF tolerance of 1e-6 eV an atom, which is looser than the default. Each energy had the default, and the program's search for lower electronic states.", "PBEsol": "Converged in the same way at its own lattice constant (+0.1%), with a cutoff of 420 eV. Its points began at r²SCAN+rVV10's, and it had no search of its own for other sites or paths.", "RPBE": "Converged in the same way at its own lattice constant (+3.2%), with a cutoff of 420 eV. Its points began at r²SCAN+rVV10's, and it had no search of its own for other sites or paths.", "search": "The learned potential PET-OMat-S v1.0.0, corrected to this case's 24 r²SCAN+rVV10 points, proposed the structures. From 5 unlike places it found 1 site and traced 1 path between sites, and 2 exchanges with one surface atom, of which DFT followed the lowest if it came within about 0.6 eV of the hops. Every energy here is DFT's, but which sites a saddle joins, and the stability of each point in other directions, rest on that corrected potential.", "left_out": "The energies have no zero-point or thermal part, and no spin–orbit coupling. The cell is neutral, and the surface has no defects but those named."}, "known_errors": ["No measurement on a strained, capped, alloyed or partly covered metal was compared. Against 87 measured barriers on flat faces, mostly of metals, r²SCAN+rVV10's median error is 26% (0.08 eV), more often too high than too low, which misses our mark of 20%. Between cases that share an adatom or a substrate and differ by over 0.1 eV, it has the right order in 169 of 186 pairs, with a mean error of 47% of the mean difference. The measurements have errors too, and those of different laboratories sometimes differ severalfold. On the 67 that all three have, the median errors are 25% in r²SCAN+rVV10, 26% in PBEsol and 19% in RPBE.", "Against 26 measured adsorption energies of metal atoms, nearly all on metals, r²SCAN+rVV10's median error is 26% (0.53 eV; always guessing the measured median gives 15%), and it binds too strongly in 21. That misses our mark of 10%.", "A harder search from other starts, begun on another potential, was made for 24 random cases of this sort. It changed none of 31 barriers by over 0.03 eV, and 2 more had a value in only one of the searches. Rearranged structures are only met by chance, and it met one over 0.1 eV below the usual search's lowest in 1 of those cases. In one its lowest site was 1.6 eV (20%) higher.", "In 15 random cases on flat metals, two more layers with a finer k-mesh and more vacuum changed barriers by a mean of 0.01 eV (2% of their mean size) and at most 0.03 eV, and adsorption energies by a mean of 0.04 eV (1% or less of their mean size) and at most 0.14 eV. In 1 case the larger cell gave no barrier. In one more the two cells' lowest sites were unlike structures, 2.8 eV apart.", "In 11 random cases on flat metals, a wider cell changed barriers by a mean of 0.01 eV (3% of their mean size) and at most 0.07 eV, and adsorption energies by a mean of 0.04 eV (1% of their mean size) and at most 0.11 eV. In one more the two cells' lowest sites were unlike structures, 1.1 eV apart."], "meanings": "An adsorption energy is from the clean slab and the free atom, and is negative where the atom binds. A barrier for hopping is the highest saddle on the lowest route that was found from the adatom's lowest site to a copy of it, less that site's energy. A structure counts as rearranged, and not as a site, if an atom of the slab has left its place, or if the adatom lies over 2 Å below where it would touch the slab from above (by covalent radii). In an exchange the adatom takes a surface atom's place, and that atom becomes the adatom. Its barrier also counts from the lowest site.", "energies_eV": {"barrier for hopping, in the easiest direction": {"r²SCAN+rVV10": 0.662, "PBEsol": 0.791, "RPBE": 0.606}, "barrier for exchange with a surface atom": {"r²SCAN+rVV10": 0.789, "PBEsol": 0.64, "RPBE": 0.556}, "adsorption energy": {"r²SCAN+rVV10": -3.456, "PBEsol": -3.748, "RPBE": -2.658}}, "agreement_between_methods": ["The barrier for hopping spans 0.185 eV among these 3 methods, or 27% of their mean size.", "The adsorption energy spans 1.090 eV among these 3 methods, or 33% of their mean size.", "Of the easiest hop and exchange, the easiest hop is lower in r²SCAN+rVV10, while exchange is lower in PBEsol and RPBE.", "They agree on the sign of each energy that more than one of them gives."], "rates_per_second": {"about": "At 25, 100, 250 and 400 °C, for crossing one copy of that saddle from the site that its barrier counts from, by transition-state theory with no tunnelling or recrossing. Every method takes r²SCAN+rVV10's prefactors, which treat the adatom alone, on a held slab, as a quantum harmonic oscillator. The prefactors haven't been checked against measurements, and an error of 0.1 eV in a barrier changes a rate 49-fold at 25 °C and 5.6-fold at 400 °C.", "hopping, in the easiest direction": {"prefactor": "3.9e12, 3.8e12, 3.8e12, 3.8e12 (from vibrations of 4.1, 4.1 and 5.2 THz at the site, and 4.0 and 5.8 THz across the saddle)", "r²SCAN+rVV10": "2.5e1, 4.4e3, 1.6e6, 4.2e7", "PBEsol": "1.6e-1, 8.0e1, 9.2e4, 4.6e6", "RPBE": "2.2e2, 2.5e4, 5.6e6, 1.1e8", "fastest_over_slowest": "1.3e3, 3.2e2, 61, 24"}, "exchange with a surface atom": {"prefactor": "3.9e12, 3.8e12, 3.8e12, 3.8e12 (assumed to be that for hopping in the easiest direction, so these rates may be tenfold off or more)", "r²SCAN+rVV10": "1.8e-1, 8.5e1, 9.6e4, 4.7e6", "PBEsol": "5.9e1, 8.7e3, 2.6e6, 6.2e7", "RPBE": "1.5e3, 1.2e5, 1.7e7, 2.6e8", "fastest_over_slowest": "8.7e3, 1.4e3, 1.8e2, 56"}}, "routes_in_r²SCAN+rVV10": {"barrier for hopping, in the easiest direction": "Routes of this height span the whole plane. On the corrected potential one of them has 1 move, of 2.6 Å, and advances by (2.6, 0.0) Å.", "barrier for exchange with a surface atom": "On the corrected potential the Cu atom that is pushed out ends 3.6 Å from where the adatom was."}, "sites_and_saddles_in_r²SCAN+rVV10": {"lowest site": {"place": "a fourfold hollow", "nearest_neighbours_A": "1 Cu at 2.39, 3 Cu at 2.40", "height_over_the_clean_slab's_outermost_atom_A": 1.54, "most_displaced_atom_of_the_slab": "Cu, by 0.05 Å", "adatom's_Bader_charge_e": 0.14, "adatom's_Hirshfeld_moment_muB": 2.1, "cell's_moment_muB": 1.99, "change_in_the_work_function_eV": -0.22, "atoms_around_the_adatom_A": "Co 0.00 0.00 0.00; Cu 1.30 -1.30 -1.52; Cu -1.32 -1.30 -1.52; Cu 1.30 1.32 -1.52; Cu -1.32 1.32 -1.52; Cu -0.01 0.01 -3.23; Cu -0.01 -2.55 -3.23; Cu 2.55 0.01 -3.23; Cu -2.57 0.01 -3.23; Cu -0.01 2.57 -3.23"}, "saddle of the hop": {"energy_over_the_lowest_site_eV": 0.662, "place": "a bridge", "nearest_neighbours_A": "2 Cu at 2.30", "height_over_the_clean_slab's_outermost_atom_A": 1.77, "most_displaced_atom_of_the_slab": "Cu, by 0.12 Å", "adatom's_Bader_charge_e": 0.16, "adatom's_Hirshfeld_moment_muB": 2.15, "cell's_moment_muB": 2.06, "change_in_the_work_function_eV": -0.34, "adatom's_rough_share_of_the_motion_along_the_path": 0.93, "atoms_around_the_adatom_A": "Co 0.00 0.00 0.00; Cu 0.00 1.35 -1.86; Cu 0.00 -1.36 -1.86; Cu -2.50 1.27 -1.71; Cu 2.50 1.27 -1.71; Cu -2.50 -1.27 -1.71; Cu 2.50 -1.27 -1.71; Cu 1.29 0.00 -3.50; Cu -1.29 0.00 -3.50"}, "saddle of the exchange": {"energy_over_the_lowest_site_eV": 0.789, "nearest_neighbours_A": "2 Cu at 2.32, 1 Cu at 2.33, 1 Cu at 2.59, 1 Cu at 2.61", "height_over_the_clean_slab's_outermost_atom_A": 0.89, "most_displaced_atom_of_the_slab": "Cu, by 1.53 Å, with its neighbours 2 Cu at 2.28, 1 Co at 2.33, 1 Cu at 2.49, 1 Cu at 2.54 Å", "adatom's_Bader_charge_e": 0.18, "adatom's_Hirshfeld_moment_muB": 2.07, "cell's_moment_muB": 2.06, "change_in_the_work_function_eV": 0.01, "adatom's_rough_share_of_the_motion_along_the_path": 0.38, "atoms_around_the_adatom_A": "Co 0.00 0.00 0.00; Cu 1.96 -0.85 -0.91; Cu -0.85 1.96 -0.91; Cu -1.64 -1.64 0.01; Cu 0.47 0.47 -2.50; Cu 1.74 1.74 -0.84; Cu 0.51 -2.04 -2.52; Cu -2.04 0.51 -2.52; Cu -0.65 -3.49 -0.89; Cu -3.49 -0.65 -0.89; Cu -2.01 -2.01 -2.48; Cu 1.84 -3.35 -0.89; Cu -3.35 1.84 -0.89; Cu 0.52 3.06 -2.60; Cu 3.06 0.52 -2.60"}, "end of the exchange": {"nearest_neighbours_A": "1 Cu at 2.40, 1 Cu at 2.50, 2 Cu at 2.52, 2 Cu at 2.53, 1 Cu at 2.55, 2 Cu at 2.62", "height_over_the_clean_slab's_outermost_atom_A": 0.07, "most_displaced_atom_of_the_slab": "Cu, by 2.41 Å, with its neighbours 1 Cu at 2.37, 2 Cu at 2.38, 1 Co at 2.40 Å", "place": "in the place of the atom that it pushed out", "adatom's_Bader_charge_e": 0.2, "adatom's_Hirshfeld_moment_muB": 1.94, "cell's_moment_muB": 1.99, "change_in_the_work_function_eV": -0.15, "atoms_around_the_adatom_A": "Co 0.00 0.00 0.00; Cu -1.35 -1.35 1.46; Cu 1.24 1.24 -1.77; Cu 1.24 -1.31 -1.76; Cu -1.31 1.24 -1.76; Cu -0.03 2.53 -0.07; Cu 2.53 -0.03 -0.07; Cu -1.31 -1.31 -1.75; Cu -0.01 -2.62 -0.04; Cu -2.62 -0.01 -0.04; Cu -0.04 -0.04 -3.51; Cu 2.51 2.51 -0.08; Cu 2.52 -2.58 -0.07; Cu -2.58 2.52 -0.07; Cu -2.63 -2.63 -0.06"}}, "clean_surface": {"work_function_eV": {"r²SCAN+rVV10": 4.57, "PBEsol": 4.61, "RPBE": 4.29}, "top_layer's_d_band_centre_from_the_Fermi_level_eV": {"r²SCAN+rVV10": {"Cu": -2.47}}}, "free_atom": {"moment_muB": {"r²SCAN+rVV10": 3.0, "PBEsol": 3.0, "RPBE": 3.0}}, "run_times": ["r²SCAN+rVV10 relaxation of a bulk metal in the DFT code (1 atoms): 8 s on 8 vCPUs (AMD EPYC).", "r²SCAN+rVV10 relaxation of a clean slab (80 atoms): 384 s on 16 vCPUs (AMD EPYC).", "search for sites and paths on the learned potential PET-OMat-S v1.0.0 (81 atoms): 91 s on 8 vCPUs (Intel Xeon).", "r²SCAN+rVV10 single points that steer the search in the DFT code, 5 runs (81 atoms): 237 to 744 s each on 16 vCPUs (AMD EPYC, Intel Xeon).", "search for sites and paths on the learned potential PET-OMat-S v1.0.0, corrected to the DFT points so far, 3 runs (81 atoms): 170 to 187 s each on 8 vCPUs (AMD EPYC).", "r²SCAN+rVV10 points that settle a minimum, and its search for lower states, in the DFT code, 2 runs (81 atoms): 523 to 1,984 s each on 16 vCPUs (AMD EPYC, Intel Xeon).", "r²SCAN+rVV10 points that settle a saddle, and its search for lower states, in the DFT code, 2 runs (81 atoms): 1,263 to 1,817 s each on 16 vCPUs (Intel Xeon).", "r²SCAN+rVV10 single point of a clean slab, with the search for lower states, in the DFT code (80 atoms): 857 s on 16 vCPUs (Intel Xeon).", "r²SCAN+rVV10 states of a free atom in the DFT code (1 atoms): 152 s on 8 vCPUs (AMD EPYC).", "r²SCAN+rVV10 single points for the adatom's vibrations in the DFT code, 2 runs (81 atoms): 1,198 to 1,406 s each on 16 vCPUs (Intel Xeon, Intel Xeon 6975P-C).", "PBEsol relaxation of a bulk metal in the DFT code (1 atoms): 7 s on 8 vCPUs (AMD EPYC).", "PBEsol relaxation of a clean slab, 2 runs (80 atoms): 16 to 204 s each on 16 vCPUs (AMD EPYC).", "PBEsol single point of a clean slab, with the search for lower states, in the DFT code (80 atoms): 272 s on 16 vCPUs (AMD EPYC).", "PBEsol states of a free atom in the DFT code (1 atoms): 26 s on 8 vCPUs (AMD EPYC).", "PBEsol points that settle a minimum, and its search for lower states, in the DFT code (81 atoms): 486 s on 16 vCPUs (Intel Xeon).", "PBEsol points that settle a saddle, and its search for lower states, in the DFT code, 2 runs (81 atoms): 454 to 1,256 s each on 16 vCPUs (AMD EPYC, Intel Xeon).", "RPBE relaxation of a bulk metal in the DFT code (1 atoms): 6 s on 8 vCPUs (AMD EPYC).", "RPBE relaxation of a clean slab, 2 runs (80 atoms): 18 to 228 s each on 16 vCPUs (AMD EPYC).", "RPBE single point of a clean slab, with the search for lower states, in the DFT code (80 atoms): 239 s on 16 vCPUs (AMD EPYC).", "RPBE states of a free atom in the DFT code (1 atoms): 30 s on 8 vCPUs (AMD EPYC).", "RPBE points that settle a minimum, and its search for lower states, in the DFT code (81 atoms): 621 s on 16 vCPUs (Intel Xeon).", "RPBE points that settle a saddle, and its search for lower states, in the DFT code, 2 runs (81 atoms): 868 to 2,638 s each on 16 vCPUs (AMD EPYC 9755, Intel Xeon 6975P-C)."]}